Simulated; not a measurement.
{"formula": "SiC", "space_group": "P6_3mc", "property": "core-level shift in X-ray photoemission", "of": {"line": "C 1s", "reference": "graphite, in space group 194"}, "method": {"name": "r²SCAN without spin–orbit coupling, with a core electron taken out of one atom in a supercell of 72 atoms, and the valence electrons relaxed (ΔSCF). Our own script subtracts the reference crystal's result", "program": "VASP 6.6.1, with our DFT code and pydefect 0.10.1 for a charged supercell's images", "known_error": "In our tests on 31 lines of mostly covalent crystals with a gap and no oxygen or halogen, it missed the measured shifts by 0.3 eV on average, usually too high, and by about 0.9 in diamond, AlN and ZnS, while in ionic oxides most shifts were about 1 eV too high."}, "notes": ["The hole leaves the supercell charged. The screening part includes a correction of +0.34 eV for its periodic images, with the electrons' permittivity of 6.5 to 6.8 that our DFT code gives in r²SCAN.", "Counted from the valence band's top, as the known error's measurements of such crystals are too, a shift tells as much of that top as of the atom's charge. Counted from the Fermi level, as most spectra are, the line would lie higher by up to that top's real distance from the conduction band. The top is r²SCAN's, whose error differs between kinds of state, so a small shift between two crystals with unlike tops may be the functional's.", "A positive shift is a higher binding energy than the reference's. The initial-state part is from the level's depth in the ground state, and the screening part is positive where the hole is screened less well than in the reference. Satellites, vibrations and surfaces are left out.", "The level's depth is from the crystal's own cell, and the screening part from two runs of the supercell with the same settings, with the hole and without. There the hole's atom is a species of its own, and the others may have softer PAW files.", "The reference was calculated at its measured structure.", "The remaining notes are on the crystal's structure and ground state.", "The gap in r²SCAN is typically 20 to 30% too narrow, by our tests."], "caution": "The crystal's structure or ground state is in some doubt; see the notes after the results.", "values": {"binding_energy_from_the_valence_band_top_eV": 281.68, "binding_energy_shift_eV": -2.72, "initial_state_part_eV": -2.6, "screening_part_eV": -0.12, "counted_from": "the valence band's top", "reference_counted_from": "the Fermi level"}, "structure": {"cell": {"a": 3.075, "c": 5.048}, "sites": [["Si", "2b", "1/3", "2/3", 0], ["C", "2b", "1/3", "2/3", 0.3758]], "relaxed_in": "r²SCAN", "starting_structure": "a measured one from the Crystallography Open Database"}, "ground_state": {"method": "r²SCAN", "program": "our DFT code", "energy_above_hull_meV_per_atom": 0, "magnetic_order": "none"}, "notes_on_the_results": {"notes": ["The remaining notes are on the crystal's structure and ground state.", "Another structure of this formula is level with the crystal within the error of its estimate. The estimate rests on a stored DFT result in VASP's r²SCAN, shifted by a fit to the scale of our DFT code's r²SCAN. Only the shift depends on a structure that a learned potential relaxed."]}, "run_times": {"this_property": ["Our DFT code, r²SCAN DFPT permittivity and Born charges with their ground state (4 atoms, 600 k-points, further k-points of its own for the field's response): 9 s on 4 vCPUs (AMD EPYC).", "pydefect, image-charge correction: 2 s on 4 vCPUs (AMD EPYC).", "Its runs, timed or not, include those on its reference."]}}